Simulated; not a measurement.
{"material": "amorphous SiO₂/largely crystalline HfO₂ with an oxide layer of 75% Ta and 25% Lu", "family": "dipole layers between amorphous silica and largely crystalline hafnia", "design": {"dopant": "Lu", "codopant": "Ta", "share": 75}, "added_cations_1e14_per_cm2": {"Lu": 1.81, "Ta": 5.44}, "method": "Learned potentials made this structure. NEP89 quenched the two films, and PET-MAD relaxed them, and then, with every mass set to 25 u, melted the middle of the stack at 5000 K, held it at 3200 K for 4.5 ps, cooled it to 1400 K in 9 ps and then to 100 K, and relaxed it. r²SCAN at 500 eV (PAW, Γ point, dipole correction) then relaxed it for up to 12 steps, towards 0.12 eV/Å. Atoms tagged 0 stayed where the potentials put them, and those tagged 2 moved as one body. The undoped stacks' and crystalline oxides' values were calculated beforehand in the DFT code, with the same PAW files. A threshold shift is the vacuum step of a blank, which is the same stack with a layer of HfO₂, less this stack's.", "check_against_measurements": "This method missed its check: for six elements, differences between mean shifts were 0.32 V off, where 0.25 was allowed and predicting no change gives 0.44. That supports a large change's direction, and not its size. The other quantities are unchecked. No measured shift was compared for Lu.", "limits": "There is no silicon channel, gate metal or fixed charge, and the layer was put at the interface by hand. The potentials have no explicit long-range electrostatics. PET-MAD's energies favour large dipoles more than r²SCAN's do, so it probably exaggerates differences between layers. The slab's free faces can set its gap. The melt's height is fixed by an assumed volume for each oxide, which the added thickness mostly repeats.", "note": "This is one small glass. Its step scatters from glass to glass by 0.6 to 1.2 V, depending on the layer, so only the mean of many is a prediction. A state's shares are as the DFT code divides it among the atoms, and another division would give other shares.", "zero_of_the_shifts": "The blank only adds HfO₂ to HfO₂, which should shift nothing, yet its vacuum step lies 0.26 ± 0.05 V from that of the stack with no layer, for an unknown cause. So the zero of these shifts is unsure by about that much, and those from the blank were mostly more negative than the measured ones.", "threshold_shift_of_all_cells_V": {"mean": 0.035, "standard_error": 0.078, "cells": 127, "mean_from_the_stack_with_no_layer": 0.296}, "r2SCAN": {"vacuum_step_hafnia_less_silica_eV": -3.721, "slab_gap_eV": 0.935, "highest_filled_state_shares": {"O": 0.95, "Si": 0.05, "Hf": 0.0, "Ta": 0.0, "Lu": 0.0}, "lowest_empty_state_shares": {"O": 0.38, "Si": 0.0, "Hf": 0.52, "Ta": 0.1, "Lu": 0.0}, "threshold_shift_V": 1.863, "largest_force_left_eV_per_angstrom": 0.106, "dopants": {"Lu": {"effective_coordination_number": 4.96, "oxygen_bond_angstrom": 2.198, "share_of_its_oxygens_on_Si": 0.2, "share_of_its_oxygens_on_Hf": 0.3}, "Ta": {"effective_coordination_number": 4.35, "oxygen_bond_angstrom": 1.892, "share_of_its_oxygens_on_Si": 0.17, "share_of_its_oxygens_on_Hf": 0.43}}, "Si_O_Si_bridges": 45, "oxygens_on_one_Si": 6, "O_O_bonds": 0}, "structure_from_the_learned_potentials": {"cell_angstrom": [10.5, 10.5, 30.0], "elements": "O O Si O Si O O O O O Si Si O O O O O O O Si O O Si O O O O O Si O O O O Si O Si O Si O O Si O O O Si O O O Si O Si Si Si Si Si O O O O O O O O O Si Si Si Si O Si O Si Hf O O O Hf Hf O O O O O O Hf Hf O O O O O O O O O O O O O O O Hf Hf O O Hf Hf O O Hf Hf O O O Hf O O Hf Hf Hf O Hf O O O O O Hf O O Hf Hf O Hf O O O O Hf Hf O O Hf Hf Ta O O O O Lu O O Ta O Ta Lu O O O O O Ta O O Ta O O O Ta O", "tags": "00010011011110000011101100110101000001010110010010111111110011111000000011221221212122212111122122222211211112222122112211212112221121111212111211111111111111111111111111", "positions_angstrom": [[3.497, 2.172, 6.453], [4.709, 10.22, 8.78], [0.591, 2.062, 8.815], [7.445, 2.551, 9.574], [2.102, 1.363, 6.463], [1.678, 7.81, 5.355], [0.668, 2.333, 10.413], [3.977, 3.798, 12.834], [9.574, 1.588, 8.471], [8.588, 0.501, 10.696], [6.874, 4.006, 9.907], [9.272, 5.299, 11.536], [5.647, 3.925, 10.927], [1.025, 2.388, 5.798], [9.637, 4.157, 6.546], [4.038, 8.484, 6.007], [7.383, 0.137, 8.422], [5.687, 0.768, 6.613], [4.764, 8.277, 10.806], [4.723, 4.882, 11.855], [10.202, 6.156, 10.528], [10.448, 8.305, 9.088], [4.516, 0.978, 9.836], [8.042, 4.83, 10.65], [1.365, 6.654, 7.736], [8.922, 6.267, 8.167], [8.237, 7.835, 10.282], [2.311, 7.756, 10.005], [2.509, 8.99, 6.113], [9.236, 9.268, 12.442], [2.26, 10.498, 5.588], [3.199, 1.274, 10.614], [4.19, 7.248, 8.384], [8.236, 1.189, 9.29], [9.948, 6.637, 5.82], [6.011, 10.142, 7.754], [7.526, 5.428, 6.126], [3.851, 7.239, 9.998], [5.747, 3.474, 6.528], [4.529, 9.55, 13.132], [4.978, 2.168, 7.068], [8.599, 6.571, 12.558], [10.118, 4.068, 12.153], [4.911, 2.234, 8.711], [9.001, 5.64, 6.675], [6.784, 8.652, 12.318], [5.216, 6.1, 6.488], [1.629, 1.094, 8.012], [0.457, 2.644, 11.974], [0.963, 3.523, 8.175], [5.402, 9.394, 11.777], [9.431, 7.11, 9.439], [3.904, 10.249, 14.43], [3.096, 2.808, 13.739], [8.236, 8.111, 11.875], [3.893, 5.795, 10.76], [5.474, 5.879, 12.862], [1.672, 2.77, 13.004], [6.573, 4.87, 8.581], [2.074, 9.091, 7.666], [7.8, 0.993, 13.249], [5.61, 0.324, 11.023], [10.185, 1.347, 12.578], [3.634, 1.313, 14.099], [8.951, 0.37, 12.246], [6.244, 4.941, 6.974], [4.938, 7.596, 7.016], [1.471, 7.997, 8.661], [6.199, 8.6, 7.288], [1.042, 6.544, 6.137], [1.518, 5.007, 5.853], [0.704, 3.779, 6.573], [9.625, 9.118, 20.594], [4.591, 10.464, 20.983], [6.331, 6.552, 22.829], [9.831, 4.029, 22.64], [6.418, 4.032, 20.454], [8.08, 5.436, 23.122], [8.076, 9.316, 24.575], [7.882, 7.998, 20.554], [6.33, 4.027, 22.638], [8.176, 5.214, 20.894], [2.83, 6.551, 22.831], [4.902, 9.909, 15.733], [4.58, 5.437, 23.121], [1.079, 0.189, 23.107], [8.083, 6.877, 24.642], [1.178, 2.499, 20.795], [9.829, 1.308, 22.822], [4.648, 2.801, 20.365], [10.112, 7.448, 19.667], [0.695, 2.995, 16.722], [8.016, 2.715, 20.711], [4.578, 9.317, 24.579], [4.58, 6.876, 24.645], [2.463, 7.435, 19.696], [6.327, 9.28, 22.626], [4.578, 4.063, 24.591], [9.83, 6.554, 22.82], [4.578, 1.621, 24.636], [9.83, 9.283, 22.624], [6.331, 8.026, 24.212], [4.361, 6.386, 19.175], [4.779, 7.995, 20.338], [2.83, 9.277, 22.625], [8.235, 6.528, 19.106], [9.904, 3.798, 20.523], [1.08, 5.09, 20.958], [9.927, 2.397, 19.012], [1.079, 5.437, 23.12], [9.83, 8.024, 24.207], [1.081, 4.063, 24.592], [1.079, 1.62, 24.638], [6.041, 2.376, 15.147], [2.83, 8.026, 24.212], [2.829, 1.304, 22.82], [9.87, 5.003, 18.846], [4.426, 1.286, 19.104], [9.83, 2.77, 24.22], [6.33, 2.77, 24.218], [8.444, 1.204, 17.115], [1.017, 1.044, 19.259], [8.078, 4.063, 24.594], [2.692, 5.1, 18.815], [2.828, 4.027, 22.636], [4.466, 5.216, 20.933], [4.245, 7.422, 17.4], [4.578, 0.188, 23.106], [1.075, 6.876, 24.642], [6.329, 1.304, 22.824], [8.142, 1.341, 19.206], [2.707, 3.836, 20.516], [8.079, 1.621, 24.64], [2.997, 9.137, 20.564], [6.449, 7.412, 15.5], [9.714, 10.417, 19.131], [1.084, 10.096, 20.895], [1.078, 9.316, 24.578], [1.032, 6.554, 18.57], [8.079, 0.19, 23.106], [8.029, 0.009, 20.972], [6.273, 0.412, 19.088], [6.344, 9.296, 20.373], [2.83, 2.77, 24.216], [5.627, 8.431, 16.718], [8.763, 6.514, 17.231], [9.383, 2.769, 15.088], [10.125, 10.292, 15.182], [1.243, 5.401, 16.804], [9.569, 4.678, 16.656], [1.078, 8.105, 17.329], [6.864, 3.109, 18.507], [5.897, 3.354, 16.844], [4.82, 1.861, 17.281], [7.666, 2.604, 14.254], [7.038, 5.926, 14.095], [7.395, 4.369, 15.88], [6.672, 8.445, 18.304], [4.472, 4.515, 17.113], [6.304, 5.661, 19.124], [0.972, 0.55, 17.29], [10.086, 1.308, 16.286], [2.884, 10.478, 19.073], [2.52, 9.493, 14.854], [2.376, 3.88, 17.01], [2.577, 2.595, 18.63], [0.319, 7.482, 14.696], [2.9, 3.478, 15.245], [0.895, 8.848, 15.604], [7.574, 4.022, 13.176]]}, "structure_after_r2SCAN": {"cell_angstrom": [10.5, 10.5, 30.0], "elements": "O O Si O Si O O O O O Si Si O O O O O O O Si O O Si O O O O O Si O O O O Si O Si O Si O O Si O O O Si O O O Si O Si Si Si Si Si O O O O O O O O O Si Si Si Si O Si O Si Hf O O O Hf Hf O O O O O O Hf Hf O O O O O O O O O O O O O O O Hf Hf O O Hf Hf O O Hf Hf O O O Hf O O Hf Hf Hf O Hf O O O O O Hf O O Hf Hf O Hf O O O O Hf Hf O O Hf Hf Ta O O O O Lu O O Ta O Ta Lu O O O O O Ta O O Ta O O O Ta O", "tags": "00010011011110000011101100110101000001010110010010111111110011111000000011221221212122212111122122222211211112222122112211212112221121111212111211111111111111111111111111", "positions_angstrom": [[3.497, 2.172, 6.453], [4.709, 10.22, 8.78], [0.591, 2.062, 8.815], [7.454, 2.541, 9.629], [2.102, 1.363, 6.463], [1.678, 7.81, 5.355], [0.659, 2.33, 10.417], [3.899, 3.806, 12.7], [9.574, 1.588, 8.471], [8.613, 0.456, 10.667], [6.888, 4.008, 9.892], [9.295, 5.306, 11.489], [5.666, 3.96, 10.916], [1.025, 2.388, 5.798], [9.637, 4.157, 6.546], [4.038, 8.484, 6.007], [7.383, 0.137, 8.422], [5.687, 0.768, 6.613], [4.795, 8.228, 10.796], [4.662, 4.894, 11.762], [10.232, 6.161, 10.503], [10.448, 8.305, 9.088], [4.512, 0.982, 9.839], [8.073, 4.837, 10.606], [1.365, 6.654, 7.736], [8.922, 6.267, 8.167], [8.243, 7.829, 10.262], [2.31, 7.79, 10.012], [2.509, 8.99, 6.113], [9.247, 9.267, 12.443], [2.26, 10.498, 5.588], [3.253, 1.282, 10.676], [4.19, 7.248, 8.384], [8.236, 1.189, 9.29], [9.948, 6.637, 5.82], [6.011, 10.142, 7.754], [7.526, 5.428, 6.126], [3.835, 7.249, 9.971], [5.747, 3.474, 6.528], [4.564, 9.536, 13.076], [4.978, 2.168, 7.068], [8.62, 6.569, 12.517], [10.112, 4.085, 12.161], [4.911, 2.234, 8.711], [9.001, 5.64, 6.675], [6.801, 8.6, 12.312], [5.216, 6.1, 6.488], [1.629, 1.094, 8.012], [0.425, 2.649, 11.958], [0.963, 3.523, 8.175], [5.438, 9.374, 11.716], [9.442, 7.111, 9.417], [3.912, 10.288, 14.314], [3.083, 2.807, 13.62], [8.261, 8.114, 11.842], [3.835, 5.78, 10.678], [5.345, 5.897, 12.817], [1.606, 2.744, 13.03], [6.573, 4.87, 8.581], [2.074, 9.091, 7.666], [7.738, 0.972, 13.181], [5.685, 0.288, 10.977], [10.121, 1.38, 12.583], [3.664, 1.347, 13.997], [8.935, 0.36, 12.215], [6.244, 4.941, 6.974], [4.938, 7.596, 7.016], [1.471, 7.997, 8.661], [6.199, 8.6, 7.288], [1.042, 6.544, 6.137], [1.518, 5.007, 5.853], [0.704, 3.779, 6.573], [9.594, 9.233, 20.392], [4.557, 10.57, 20.788], [6.293, 6.661, 22.625], [9.793, 4.138, 22.436], [6.385, 4.149, 20.248], [8.043, 5.545, 22.918], [8.039, 9.424, 24.371], [7.858, 8.108, 20.397], [6.293, 4.136, 22.434], [8.141, 5.334, 20.699], [2.792, 6.66, 22.627], [4.896, 10.017, 15.638], [4.542, 5.546, 22.917], [1.041, 0.298, 22.903], [8.046, 6.986, 24.438], [1.14, 2.616, 20.608], [9.792, 1.417, 22.617], [4.61, 2.919, 20.174], [10.075, 7.567, 19.472], [0.662, 3.116, 16.542], [7.974, 2.83, 20.527], [4.54, 9.425, 24.375], [4.543, 6.985, 24.44], [2.432, 7.553, 19.477], [6.29, 9.389, 22.422], [4.541, 4.172, 24.386], [9.793, 6.663, 22.616], [4.54, 1.73, 24.432], [9.793, 9.392, 22.42], [6.293, 8.135, 24.008], [4.318, 6.487, 18.951], [4.745, 8.118, 20.102], [2.792, 9.386, 22.421], [8.2, 6.673, 18.9], [9.856, 3.922, 20.316], [1.038, 5.211, 20.772], [9.881, 2.508, 18.835], [1.041, 5.546, 22.916], [9.793, 8.133, 24.002], [1.043, 4.172, 24.388], [1.042, 1.729, 24.434], [5.993, 2.496, 15.023], [2.792, 8.135, 24.008], [2.792, 1.412, 22.616], [9.827, 5.109, 18.641], [4.392, 1.397, 18.914], [9.792, 2.879, 24.015], [6.292, 2.878, 24.014], [8.418, 1.299, 16.932], [0.973, 1.16, 19.063], [8.041, 4.171, 24.39], [2.636, 5.214, 18.636], [2.791, 4.136, 22.432], [4.423, 5.341, 20.737], [4.284, 7.544, 17.219], [4.541, 0.296, 22.902], [1.038, 6.984, 24.438], [6.292, 1.413, 22.619], [8.102, 1.453, 19.012], [2.668, 3.954, 20.317], [8.042, 1.73, 24.436], [2.964, 9.245, 20.352], [6.485, 7.51, 15.354], [9.675, 10.526, 18.933], [1.048, 10.212, 20.703], [1.041, 9.424, 24.374], [0.984, 6.679, 18.36], [8.042, 0.299, 22.902], [7.996, 0.125, 20.773], [6.234, 0.513, 18.881], [6.319, 9.393, 20.166], [2.792, 2.878, 24.012], [5.681, 8.544, 16.558], [8.799, 6.67, 17.044], [9.309, 2.89, 14.943], [10.06, 10.36, 15.03], [1.234, 5.525, 16.604], [9.57, 4.818, 16.414], [1.038, 8.239, 17.162], [6.832, 3.213, 18.337], [5.857, 3.51, 16.683], [4.763, 2.022, 17.123], [7.603, 2.628, 14.097], [6.966, 5.992, 13.936], [7.344, 4.512, 15.762], [6.738, 8.541, 18.152], [4.434, 4.679, 16.982], [6.277, 5.771, 18.93], [0.933, 0.683, 17.104], [10.046, 1.418, 16.078], [2.846, 10.592, 18.882], [2.509, 9.565, 14.73], [2.35, 3.988, 16.835], [2.533, 2.714, 18.456], [0.327, 7.55, 14.529], [2.938, 3.516, 15.132], [0.861, 8.939, 15.419], [7.491, 4.052, 13.045]]}, "run_times": ["melt and quench of 2 cells with the learned potential PET-MAD, 64 runs (170 atoms): 3,289 to 6,056 s each on 4 vCPUs (AMD EPYC, Intel Xeon).", "r²SCAN relaxation, 127 runs (170 atoms): 133 to 1,243 s each on 16 vCPUs (AMD EPYC, Intel Xeon).", "HSE06 single point, 4 runs (170 atoms): 658 to 1,104 s each on 16 vCPUs (AMD EPYC, Intel Xeon)."]}